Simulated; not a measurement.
{"material": "RhBi on Ge(111)", "family": "metallic compounds on silicon and germanium", "design": {"semiconductor": "Ge", "face": "(111)", "contact": "RhBi"}, "name": "RhBi on Ge(111)", "semiconductor": "Ge", "semiconductor_face": "(111)", "contact": "RhBi", "contact_structure": "relaxed from COD 9008914", "contact_space_group": "P6_3/mmc", "spin": "none, so any magnetic order is left out", "terminating_element": null, "segregated_element": null, "method": "Periodic cells of alternating semiconductor and contact, each with two interfaces and its own orientation of the contact, which takes the strain. The learned potential PET-MAD chose each cell's endings and arrangement. Our DFT code then relaxed all but the semiconductor's middle in r²SCAN (PAW, 480 eV). A barrier joins r²SCAN's Fermi level to the bulk's HSE06 band edges through the electrostatic potential in that middle, with spin–orbit coupling in the valence edge. It and the interface energy are means of the cell's two interfaces. The interface energy is against the bulk semiconductor and the strained contact, whose strain energy is the learned potential's, at the chemical potentials given, which are in the middle of any range that is left free, and against the pure element for any added atoms. That with no reservoir has each cell at the potentials that favour it least, of those that the two crystals allow. A relaxation has settled once its forces are under 0.12 eV/Å and the next step promises under 0.03 eV, or once they are under 0.35 eV/Å and two steps have gained under 0.03 eV.", "check_against_measurements": {"summary": "This method failed its comparison with measurements on such contacts. Against published barriers of 12 compound contacts on Si and Ge, half of them sputtered nitrides and most with one reading, it was 0.30 eV off (root mean square). The difference between two contacts was 0.36 eV off, which is worse than the 0.26 eV of predicting none, and had the right sign in only 7 of 18 pairs that differ by 0.2 eV or more. Three of the nitrides, including the worst miss, had an amorphous layer at the interface, which the calculation lacks, but it fails without them too. SiGe and interface energies are unchecked. So these values are this method's, and aren't known to be a real contact's.", "properties": {}}, "known_limit": "In the comparison with measurements, six of the seven contacts on Ge whose electron barriers were calculated under 0.35 eV measure 0.49 to 0.60 eV. So a low calculated electron barrier on Ge, or a high one for holes, is probably not a real contact's.", "notes": ["every interface is clean and at 0 K; the search lets the outer 3 to 4 Å of each crystal mix, which for a reactive metal can take up most or all of the contact, as that may be only 11 Å thick", "the search is short and can miss the lowest arrangement, and the barriers have no image lowering or band bending", "the k-mesh is shifted to leave out the zone's centre, so states at a band's very edge aren't sampled; a negative barrier means that the Fermi level lies in the band, and its size is rough", "VASP supplied the band edges' small steps from the k-mesh to the true extrema, and the spin–orbit shift"], "caution": "Some of these results are doubtful; see the notes after them.", "electron_barrier_eV": 0.53, "hole_barrier_eV": 0.12, "hse06_band_gap_eV": 0.65, "interface_energy_J_per_m2": 0.07, "interface_energy_with_no_reservoir_J_per_m2": 0.27, "values_are": "means over the cells", "cells_without_a_result": 0, "barrier_standard_error_eV": 0.2, "barrier_standard_error_is": "from these cells' scatter", "chemical_potentials_against_the_elements_eV": {"Ge": 0.0, "Rh": -0.19, "Bi": -0.19}, "cells": [{"contact_face": "(0001)", "contact_strains_percent": [-2.8, -2.8], "area_angstrom2": 41.8, "formula": "Bi12Ge42Rh19", "electron_barrier_eV": 0.34, "hole_barrier_eV": 0.32, "interface_energy_J_per_m2": 0.03, "depth_of_the_deepest_atom_whose_bonding_differs_from_the_bulks_angstrom": 4.1, "k_mesh": [4, 4, 1], "largest_force_eV_per_angstrom": 0.105, "relaxation_settled": true, "thickest_mixed_layer_angstrom": 1.0, "contact_atoms": 31, "contact_atoms_over_3.6_angstrom_from_the_semiconductors": 15, "structure_from_the_learned_potential": {"lattice_angstrom": [[0.0, 6.951, 0.0], [-6.02, -3.476, 0.0], [-2.018, -1.146, 36.273]], "species": ["Rh", "Rh", "Rh", "Bi", "Bi", "Bi", "Rh", "Rh", "Rh", "Ge", "Ge", "Ge", "Rh", "Rh", "Ge", "Ge", "Ge", "Ge", "Ge", "Ge", "Ge", "Ge", "Ge", "Ge", "Ge", "Ge", "Ge", "Ge", "Ge", "Ge", "Ge", "Ge", "Ge", "Ge", "Ge", "Ge", "Ge", "Ge", "Ge", "Ge", "Ge", "Ge", "Ge", "Ge", "Ge", "Ge", "Ge", "Ge", "Ge", "Ge", "Rh", "Rh", "Ge", "Ge", "Ge", "Rh", "Rh", "Rh", "Bi", "Bi", "Bi", "Rh", "Rh", "Rh", "Bi", "Bi", "Bi", "Rh", "Rh", "Rh", "Bi", "Bi", "Bi"], "cartesian_positions_angstrom": [[-2.026, 5.778, -15.22], [-6.008, -1.172, -15.219], [-4.016, 2.325, -15.22], [-6.023, 1.152, -13.774], [-2.008, 1.152, -13.773], [-4.016, 4.627, -13.726], [-4.017, 2.278, -12.17], [-1.979, 5.804, -12.168], [-0.031, 2.327, -12.168], [-4.016, -0.062, -11.256], [-2.06, 3.497, -11.253], [-5.973, 3.498, -11.25], [-6.024, 1.15, -10.353], [-2.011, 1.152, -10.353], [-1.963, 3.457, -8.682], [-4.005, 0.044, -8.682], [-0.028, 6.932, -8.68], [-4.005, 4.637, -7.885], [-1.997, 1.163, -7.771], [-6.011, 1.161, -7.771], [-2.007, 1.158, -5.325], [-4.013, -2.317, -5.325], [0.0, 4.634, -5.325], [0.0, 2.317, -4.506], [-2.007, 5.793, -4.506], [-4.013, 2.317, -4.506], [0.0, 2.317, -2.048], [-2.007, -1.158, -2.048], [-4.013, 2.317, -2.048], [-4.013, 0.0, -1.229], [0.0, 6.951, -1.229], [-2.007, 3.476, -1.229], [-4.013, 0.0, 1.229], [0.0, 0.0, 1.229], [-2.007, 3.476, 1.229], [-2.007, 1.158, 2.048], [-4.013, 4.634, 2.048], [0.0, 4.634, 2.048], [-2.007, 1.158, 4.506], [-4.013, -2.317, 4.506], [0.0, 4.634, 4.506], [0.0, 2.317, 5.325], [-2.007, 5.793, 5.325], [-4.013, 2.317, 5.325], [-2.017, 5.786, 7.768], [-4.023, 2.31, 7.767], [-0.009, 2.314, 7.883], [-6.031, 3.428, 8.676], [-3.986, 0.015, 8.679], [-2.054, 3.491, 8.679], [-4.026, 2.321, 10.343], [-2.016, -1.153, 10.344], [-4.078, -0.025, 11.248], [-0.012, 0.068, 11.247], [-1.967, 3.451, 11.248], [-2.053, 1.146, 12.159], [-3.992, 4.62, 12.16], [-0.013, 4.679, 12.159], [-6.031, -1.153, 13.717], [-4.025, 2.322, 13.766], [-2.018, -1.153, 13.767], [-2.003, 1.174, 15.21], [-4.041, -2.303, 15.21], [-0.012, 4.625, 15.211], [-0.013, 0.001, 16.673], [-2.023, 3.481, 16.669], [-4.024, 0.005, 16.668], [-2.025, 1.162, 18.132], [-4.023, -2.314, 18.132], [-0.014, 4.638, 18.132], [-2.022, -1.156, 19.599], [-4.023, 2.319, 19.598], [-0.013, 2.324, 19.592]]}, "structure_relaxed_in_r2scan": {"lattice_angstrom": [[0.0, 6.951, 0.0], [-6.02, -3.476, 0.0], [-2.018, -1.154, 36.305]], "species": ["Rh", "Rh", "Rh", "Bi", "Bi", "Bi", "Rh", "Rh", "Rh", "Ge", "Ge", "Ge", "Rh", "Rh", "Ge", "Ge", "Ge", "Ge", "Ge", "Ge", "Ge", "Ge", "Ge", "Ge", "Ge", "Ge", "Ge", "Ge", "Ge", "Ge", "Ge", "Ge", "Ge", "Ge", "Ge", "Ge", "Ge", "Ge", "Ge", "Ge", "Ge", "Ge", "Ge", "Ge", "Ge", "Ge", "Ge", "Ge", "Ge", "Ge", "Rh", "Rh", "Ge", "Ge", "Ge", "Rh", "Rh", "Rh", "Bi", "Bi", "Bi", "Rh", "Rh", "Rh", "Bi", "Bi", "Bi", "Rh", "Rh", "Rh", "Bi", "Bi", "Bi"], "cartesian_positions_angstrom": [[-2.031, 5.79, -15.223], [-6.006, -1.181, -15.219], [-4.02, 2.329, -15.219], [-6.039, 1.159, -13.8], [-2.025, 1.16, -13.796], [-4.02, 4.635, -13.732], [-4.045, 2.262, -12.137], [-1.972, 5.844, -12.13], [-0.03, 2.32, -12.153], [-4.03, -0.056, -11.238], [-2.06, 3.499, -11.287], [-5.981, 3.508, -11.221], [-6.065, 1.152, -10.321], [-2.041, 1.188, -10.322], [-1.958, 3.456, -8.663], [-4.0, 0.03, -8.645], [-0.008, 6.936, -8.636], [-3.975, 4.623, -7.87], [-1.983, 1.155, -7.76], [-5.994, 1.157, -7.76], [-2.007, 1.158, -5.325], [-4.013, -2.317, -5.325], [0.0, 4.634, -5.325], [0.0, 2.317, -4.506], [-2.007, 5.793, -4.506], [-4.013, 2.317, -4.506], [0.0, 2.317, -2.048], [-2.007, -1.158, -2.048], [-4.013, 2.317, -2.048], [-4.013, 0.0, -1.229], [0.0, 6.951, -1.229], [-2.007, 3.476, -1.229], [-4.013, 0.0, 1.229], [0.0, 0.0, 1.229], [-2.007, 3.476, 1.229], [-2.007, 1.158, 2.048], [-4.013, 4.634, 2.048], [0.0, 4.634, 2.048], [-2.007, 1.158, 4.506], [-4.013, -2.317, 4.506], [0.0, 4.634, 4.506], [0.0, 2.317, 5.325], [-2.007, 5.793, 5.325], [-4.013, 2.317, 5.325], [-2.026, 5.795, 7.759], [-4.035, 2.318, 7.758], [-0.036, 2.329, 7.868], [-6.031, 3.446, 8.642], [-4.003, 0.013, 8.635], [-2.053, 3.495, 8.662], [-3.982, 2.323, 10.316], [-1.989, -1.186, 10.316], [-4.068, -0.032, 11.22], [0.002, 0.061, 11.231], [-1.966, 3.453, 11.281], [-2.056, 1.109, 12.124], [-3.996, 4.63, 12.147], [0.016, 4.696, 12.13], [-6.028, -1.158, 13.722], [-4.009, 2.319, 13.793], [-2.002, -1.159, 13.79], [-1.997, 1.164, 15.215], [-4.043, -2.292, 15.211], [-0.007, 4.622, 15.211], [-0.01, 0.002, 16.686], [-2.035, 3.487, 16.679], [-4.025, 0.011, 16.688], [-2.018, 1.161, 18.149], [-4.028, -2.313, 18.145], [-0.013, 4.639, 18.147], [-2.021, -1.163, 19.609], [-4.011, 2.313, 19.616], [-0.016, 2.323, 19.608]]}}, {"contact_face": "(0001)", "contact_strains_percent": [-2.8, -2.8], "area_angstrom2": 97.6, "formula": "Bi35Ge100Rh44", "electron_barrier_eV": 0.73, "hole_barrier_eV": -0.08, "interface_energy_J_per_m2": 0.11, "rough_electron_barriers_at_the_semiconductors_upper_and_lower_faces_from_the_field_in_its_middle_eV": [0.66, 0.79], "depth_of_the_deepest_atom_whose_bonding_differs_from_the_bulks_angstrom": 4.2, "k_mesh": [4, 4, 1], "largest_force_eV_per_angstrom": 0.102, "relaxation_settled": true, "thickest_mixed_layer_angstrom": 1.3, "contact_atoms": 79, "contact_atoms_over_3.6_angstrom_from_the_semiconductors": 50, "structure_from_the_learned_potential": {"lattice_angstrom": [[-2.007, 10.427, 0.0], [-8.027, -6.951, 0.0], [4.743, -1.815, 39.62]], "species": ["Rh", "Rh", "Rh", "Rh", "Rh", "Rh", "Rh", "Bi", "Bi", "Bi", "Bi", "Bi", "Bi", "Bi", "Rh", "Rh", "Rh", "Ge", "Ge", "Ge", "Ge", "Rh", "Ge", "Rh", "Rh", "Ge", "Rh", "Ge", "Ge", "Rh", "Ge", "Ge", "Ge", "Ge", "Ge", "Ge", "Ge", "Ge", "Ge", "Ge", "Ge", "Ge", "Ge", "Ge", "Ge", "Ge", "Ge", "Ge", "Ge", "Ge", "Ge", "Ge", "Ge", "Ge", "Ge", "Ge", "Ge", "Ge", "Ge", "Ge", "Ge", "Ge", "Ge", "Ge", "Ge", "Ge", "Ge", "Ge", "Ge", "Ge", "Ge", "Ge", "Ge", "Ge", "Ge", "Ge", "Ge", "Ge", "Ge", "Ge", "Ge", "Ge", "Ge", "Ge", "Ge", "Ge", "Ge", "Ge", "Ge", "Ge", "Ge", "Ge", "Ge", "Ge", "Ge", "Ge", "Ge", "Ge", "Ge", "Ge", "Ge", "Ge", "Ge", "Ge", "Ge", "Ge", "Ge", "Ge", "Ge", "Ge", "Ge", "Ge", "Ge", "Ge", "Rh", "Rh", "Ge", "Ge", "Ge", "Rh", "Ge", "Rh", "Rh", "Ge", "Ge", "Ge", "Rh", "Ge", "Rh", "Rh", "Bi", "Bi", "Bi", "Bi", "Bi", "Bi", "Bi", "Rh", "Rh", "Rh", "Rh", "Rh", "Rh", "Rh", "Bi", "Bi", "Bi", "Bi", "Bi", "Bi", "Bi", "Rh", "Rh", "Rh", "Rh", "Rh", "Rh", "Rh", "Bi", "Bi", "Bi", "Bi", "Bi", "Bi", "Bi", "Rh", "Rh", "Rh", "Rh", "Rh", "Rh", "Rh", "Bi", "Bi", "Bi", "Bi", "Bi", "Bi", "Bi"], "cartesian_positions_angstrom": [[-4.483, 3.207, -15.562], [-8.848, -2.252, -15.503], [-8.304, 1.712, -15.456], [-5.67, -4.679, -15.433], [-1.384, 0.801, -15.443], [-5.139, -0.664, -15.427], [-3.828, 7.202, -15.444], [-4.093, -2.816, -14.059], [-6.694, 3.551, -14.054], [-3.631, 1.13, -13.913], [-7.477, -0.514, -13.931], [-3.076, 4.962, -13.937], [-8.026, -4.336, -13.888], [-2.624, 9.127, -13.877], [-8.249, 1.816, -12.509], [-7.525, 5.855, -12.49], [-5.016, -0.883, -12.282], [-3.793, 2.978, -11.625], [-8.586, 4.025, -11.425], [-5.442, 5.693, -11.296], [-6.2, 1.019, -11.391], [-6.159, 3.442, -11.218], [-0.786, 3.961, -11.26], [-4.215, 7.627, -11.058], [-7.861, -0.779, -11.153], [-1.847, 7.53, -11.122], [-2.586, 9.891, -11.074], [-6.069, -2.706, -10.989], [-3.058, -0.397, -10.883], [-1.932, 2.045, -10.563], [-0.054, -0.011, -8.736], [-4.033, 7.025, -8.718], [-6.051, 3.481, -8.76], [-8.005, -0.097, -8.741], [-3.975, 0.025, -8.571], [-6.03, -3.415, -8.592], [-2.045, 3.45, -8.573], [-1.968, 8.099, -7.81], [-6.043, 1.169, -7.833], [-8.053, 4.637, -7.854], [-4.066, 4.673, -7.836], [-4.015, -2.295, -7.758], [-8.053, -2.329, -7.745], [-1.986, 1.142, -7.738], [-8.027, -2.317, -5.325], [-2.007, 8.11, -5.325], [-6.02, 1.158, -5.325], [-8.027, 4.634, -5.325], [-2.007, 1.158, -5.325], [-4.013, 4.634, -5.325], [-4.013, -2.317, -5.325], [-6.02, -1.158, -4.506], [-8.027, 2.317, -4.506], [-4.013, 2.317, -4.506], [-6.02, 5.793, -4.506], [-8.027, -4.634, -4.506], [-2.007, 5.793, -4.506], [-2.007, -1.158, -4.506], [-6.02, -1.158, -2.048], [-8.027, 2.317, -2.048], [-4.013, 2.317, -2.048], [-6.02, 5.793, -2.048], [-8.027, -4.634, -2.048], [-2.007, 5.793, -2.048], [-2.007, -1.158, -2.048], [-4.013, 0.0, -1.229], [-6.02, 3.476, -1.229], [-2.007, 3.476, -1.229], [-4.013, 6.951, -1.229], [-6.02, -3.476, -1.229], [-8.027, 0.0, -1.229], [-2.007, 10.427, -1.229], [-4.013, 0.0, 1.229], [-6.02, 3.476, 1.229], [-2.007, 3.476, 1.229], [-4.013, 6.951, 1.229], [-6.02, -3.476, 1.229], [-8.027, 0.0, 1.229], [0.0, 0.0, 1.229], [-2.007, 1.158, 2.048], [-4.013, 4.634, 2.048], [-8.027, -2.317, 2.048], [-2.007, 8.11, 2.048], [-4.013, -2.317, 2.048], [-6.02, 1.158, 2.048], [-8.027, 4.634, 2.048], [-2.007, 1.158, 4.506], [-4.013, 4.634, 4.506], [-8.027, -2.317, 4.506], [-2.007, 8.11, 4.506], [-4.013, -2.317, 4.506], [-6.02, 1.158, 4.506], [-8.027, 4.634, 4.506], [-8.027, -4.634, 5.325], [-2.007, 5.793, 5.325], [-6.02, -1.158, 5.325], [-8.027, 2.317, 5.325], [-2.007, -1.158, 5.325], [-4.013, 2.317, 5.325], [-6.02, 5.793, 5.325], [-6.057, 5.823, 7.712], [-7.99, 2.346, 7.766], [-8.066, -4.664, 7.79], [-3.994, 2.25, 7.788], [-5.986, -1.228, 7.84], [-2.022, 5.791, 7.874], [-2.025, -1.056, 7.855], [-7.966, 0.02, 8.577], [-5.976, 3.527, 8.655], [-9.963, 3.474, 8.695], [-2.056, 3.416, 8.73], [-6.081, -3.56, 8.714], [-4.032, 7.048, 8.69], [-4.101, -0.053, 8.984], [-5.733, 5.998, 10.177], [-2.608, -1.581, 10.754], [-4.846, 2.032, 10.794], [-7.252, 4.075, 11.003], [-7.701, 0.252, 11.024], [-2.561, 2.915, 11.097], [-1.73, 0.654, 11.096], [-9.587, 3.144, 11.104], [-6.272, -4.181, 11.144], [-2.464, 7.884, 11.21], [-3.922, 4.966, 11.27], [-4.835, -2.266, 11.27], [-1.63, 5.678, 11.372], [-8.371, -3.293, 11.356], [-6.767, 2.09, 12.274], [-6.905, -1.596, 12.402], [-2.665, -2.144, 13.714], [-5.144, 4.259, 13.821], [-9.097, 2.788, 13.839], [-6.271, -3.905, 13.919], [-2.11, 1.872, 13.903], [-5.666, 0.223, 13.986], [-1.525, 5.738, 14.039], [-6.687, 2.446, 15.294], [-2.485, 7.952, 15.353], [-5.961, 6.402, 15.35], [-3.377, -0.077, 15.375], [-7.18, -1.634, 15.381], [-7.865, -5.518, 15.422], [-2.981, 3.896, 15.485], [-4.4, 2.069, 16.834], [-8.667, -3.371, 16.862], [-3.771, 6.076, 16.903], [-4.894, -1.902, 16.81], [-8.104, 0.594, 16.695], [-1.19, -0.389, 16.932], [-7.497, 4.58, 16.774], [-2.928, 3.909, 18.358], [-7.223, -1.518, 18.289], [-2.291, 7.871, 18.326], [-3.529, -0.068, 18.32], [-6.7, 2.402, 18.273], [-7.755, -5.518, 18.327], [-6.102, 6.377, 18.308], [-5.226, 4.217, 19.758], [-1.489, 5.719, 19.794], [-4.632, 8.215, 19.749], [-5.813, 0.273, 19.77], [-8.938, 2.748, 19.811], [-2.071, 1.758, 19.755], [-6.367, -3.678, 19.778], [-2.927, 3.901, 21.267], [-7.235, -1.54, 21.23], [-2.363, 7.872, 21.253], [-3.515, -0.039, 21.232], [-6.627, 2.404, 21.228], [-7.827, -5.51, 21.195], [-6.049, 6.392, 21.196], [-4.365, 2.088, 22.781], [-8.638, -3.356, 22.746], [-3.781, 6.057, 22.75], [-4.914, -1.902, 22.665], [-8.091, 0.607, 22.747], [-1.248, -0.392, 22.697], [-7.507, 4.577, 22.65]]}, "structure_relaxed_in_r2scan": {"lattice_angstrom": [[-2.007, 10.427, 0.0], [-8.027, -6.951, 0.0], [4.736, -1.799, 39.616]], "species": ["Rh", "Rh", "Rh", "Rh", "Rh", "Rh", "Rh", "Bi", "Bi", "Bi", "Bi", "Bi", "Bi", "Bi", "Rh", "Rh", "Rh", "Ge", "Ge", "Ge", "Ge", "Rh", "Ge", "Rh", "Rh", "Ge", "Rh", "Ge", "Ge", "Rh", "Ge", "Ge", "Ge", "Ge", "Ge", "Ge", "Ge", "Ge", "Ge", "Ge", "Ge", "Ge", "Ge", "Ge", "Ge", "Ge", "Ge", "Ge", "Ge", "Ge", "Ge", "Ge", "Ge", "Ge", "Ge", "Ge", "Ge", "Ge", "Ge", "Ge", "Ge", "Ge", "Ge", "Ge", "Ge", "Ge", "Ge", "Ge", "Ge", "Ge", "Ge", "Ge", "Ge", "Ge", "Ge", "Ge", "Ge", "Ge", "Ge", "Ge", "Ge", "Ge", "Ge", "Ge", "Ge", "Ge", "Ge", "Ge", "Ge", "Ge", "Ge", "Ge", "Ge", "Ge", "Ge", "Ge", "Ge", "Ge", "Ge", "Ge", "Ge", "Ge", "Ge", "Ge", "Ge", "Ge", "Ge", "Ge", "Ge", "Ge", "Ge", "Ge", "Ge", "Ge", "Rh", "Rh", "Ge", "Ge", "Ge", "Rh", "Ge", "Rh", "Rh", "Ge", "Ge", "Ge", "Rh", "Ge", "Rh", "Rh", "Bi", "Bi", "Bi", "Bi", "Bi", "Bi", "Bi", "Rh", "Rh", "Rh", "Rh", "Rh", "Rh", "Rh", "Bi", "Bi", "Bi", "Bi", "Bi", "Bi", "Bi", "Rh", "Rh", "Rh", "Rh", "Rh", "Rh", "Rh", "Bi", "Bi", "Bi", "Bi", "Bi", "Bi", "Bi", "Rh", "Rh", "Rh", "Rh", "Rh", "Rh", "Rh", "Bi", "Bi", "Bi", "Bi", "Bi", "Bi", "Bi"], "cartesian_positions_angstrom": [[-4.458, 3.156, -15.536], [-8.817, -2.285, -15.524], [-8.229, 1.676, -15.481], [-5.691, -4.676, -15.416], [-1.413, 0.789, -15.422], [-5.107, -0.6, -15.424], [-3.862, 7.162, -15.418], [-4.146, -2.807, -14.08], [-6.699, 3.542, -14.051], [-3.624, 1.111, -13.831], [-7.448, -0.534, -13.936], [-3.043, 4.938, -13.942], [-8.021, -4.355, -13.871], [-2.604, 9.086, -13.912], [-8.274, 1.801, -12.52], [-7.502, 5.878, -12.413], [-5.051, -0.986, -12.19], [-3.795, 2.953, -11.589], [-8.583, 3.997, -11.412], [-5.371, 5.643, -11.286], [-6.236, 0.984, -11.396], [-6.157, 3.422, -11.226], [-0.924, 3.945, -11.417], [-4.257, 7.645, -11.043], [-7.897, -0.82, -11.182], [-1.885, 7.513, -11.137], [-2.614, 9.895, -11.12], [-6.146, -2.747, -10.9], [-3.075, -0.384, -10.849], [-1.952, 2.051, -10.483], [-0.061, 0.006, -8.761], [-4.044, 7.037, -8.694], [-6.062, 3.497, -8.758], [-8.029, -0.085, -8.775], [-3.979, 0.076, -8.545], [-6.046, -3.413, -8.527], [-2.061, 3.479, -8.522], [-1.975, 8.117, -7.822], [-6.068, 1.194, -7.843], [-8.062, 4.632, -7.85], [-4.087, 4.683, -7.83], [-4.024, -2.264, -7.764], [-8.068, -2.298, -7.742], [-1.973, 1.172, -7.727], [-8.027, -2.317, -5.325], [-2.007, 8.11, -5.325], [-6.02, 1.158, -5.325], [-8.027, 4.634, -5.325], [-2.007, 1.158, -5.325], [-4.013, 4.634, -5.325], [-4.013, -2.317, -5.325], [-6.02, -1.158, -4.506], [-8.027, 2.317, -4.506], [-4.013, 2.317, -4.506], [-6.02, 5.793, -4.506], [-8.027, -4.634, -4.506], [-2.007, 5.793, -4.506], [-2.007, -1.158, -4.506], [-6.02, -1.158, -2.048], [-8.027, 2.317, -2.048], [-4.013, 2.317, -2.048], [-6.02, 5.793, -2.048], [-8.027, -4.634, -2.048], [-2.007, 5.793, -2.048], [-2.007, -1.158, -2.048], [-4.013, 0.0, -1.229], [-6.02, 3.476, -1.229], [-2.007, 3.476, -1.229], [-4.013, 6.951, -1.229], [-6.02, -3.476, -1.229], [-8.027, 0.0, -1.229], [-2.007, 10.427, -1.229], [-4.013, 0.0, 1.229], [-6.02, 3.476, 1.229], [-2.007, 3.476, 1.229], [-4.013, 6.951, 1.229], [-6.02, -3.476, 1.229], [-8.027, 0.0, 1.229], [0.0, 0.0, 1.229], [-2.007, 1.158, 2.048], [-4.013, 4.634, 2.048], [-8.027, -2.317, 2.048], [-2.007, 8.11, 2.048], [-4.013, -2.317, 2.048], [-6.02, 1.158, 2.048], [-8.027, 4.634, 2.048], [-2.007, 1.158, 4.506], [-4.013, 4.634, 4.506], [-8.027, -2.317, 4.506], [-2.007, 8.11, 4.506], [-4.013, -2.317, 4.506], [-6.02, 1.158, 4.506], [-8.027, 4.634, 4.506], [-8.027, -4.634, 5.325], [-2.007, 5.793, 5.325], [-6.02, -1.158, 5.325], [-8.027, 2.317, 5.325], [-2.007, -1.158, 5.325], [-4.013, 2.317, 5.325], [-6.02, 5.793, 5.325], [-6.027, 5.808, 7.715], [-7.985, 2.342, 7.763], [-8.046, -4.685, 7.796], [-3.965, 2.218, 7.798], [-5.935, -1.229, 7.847], [-2.028, 5.787, 7.854], [-1.987, -1.09, 7.762], [-7.952, 0.007, 8.533], [-5.959, 3.487, 8.657], [-9.974, 3.442, 8.684], [-2.041, 3.422, 8.728], [-6.065, -3.557, 8.731], [-3.982, 7.096, 8.758], [-3.984, -0.118, 8.949], [-5.808, 5.951, 10.122], [-2.736, -1.469, 10.932], [-4.927, 2.209, 10.802], [-7.338, 4.065, 11.028], [-7.77, 0.256, 10.975], [-2.587, 2.977, 11.104], [-1.784, 0.726, 11.09], [-9.685, 3.133, 11.107], [-6.302, -4.173, 11.181], [-2.598, 7.856, 11.001], [-3.975, 5.03, 11.281], [-4.919, -2.251, 11.309], [-1.68, 5.701, 11.443], [-8.398, -3.286, 11.379], [-6.832, 2.048, 12.279], [-6.96, -1.522, 12.423], [-2.632, -2.106, 13.763], [-5.163, 4.299, 13.859], [-9.134, 2.779, 13.847], [-6.302, -3.882, 13.926], [-2.11, 1.892, 13.915], [-5.688, 0.231, 14.016], [-1.498, 5.765, 14.061], [-6.722, 2.468, 15.292], [-2.441, 7.932, 15.41], [-5.991, 6.475, 15.356], [-3.39, -0.037, 15.39], [-7.176, -1.653, 15.425], [-7.874, -5.511, 15.441], [-2.951, 3.915, 15.483], [-4.42, 2.114, 16.818], [-8.667, -3.381, 16.915], [-3.802, 6.079, 16.898], [-4.895, -1.865, 16.857], [-8.081, 0.604, 16.743], [-1.188, -0.385, 16.935], [-7.498, 4.605, 16.781], [-2.947, 3.922, 18.355], [-7.231, -1.522, 18.316], [-2.298, 7.863, 18.331], [-3.532, -0.019, 18.319], [-6.701, 2.439, 18.293], [-7.75, -5.537, 18.345], [-6.104, 6.392, 18.334], [-5.227, 4.229, 19.781], [-1.493, 5.712, 19.807], [-4.644, 8.24, 19.744], [-5.823, 0.284, 19.759], [-8.938, 2.742, 19.826], [-2.078, 1.77, 19.766], [-6.366, -3.67, 19.79], [-2.939, 3.888, 21.264], [-7.236, -1.54, 21.252], [-2.369, 7.866, 21.232], [-3.549, -0.034, 21.228], [-6.617, 2.396, 21.238], [-7.832, -5.472, 21.201], [-6.044, 6.413, 21.206], [-4.377, 2.085, 22.806], [-8.655, -3.366, 22.762], [-3.764, 6.081, 22.745], [-4.925, -1.897, 22.697], [-8.101, 0.612, 22.742], [-1.242, -0.372, 22.637], [-7.503, 4.576, 22.634]]}}], "notes_on_the_results": {"notes": ["at hole barriers under 0.02 eV the Fermi level is inside r²SCAN's own valence band, whose holes may hold the barrier up", "the search could add or remove atoms at the chemical potentials given, as if from a reservoir, and the interface energy includes what that gained; had the two crystals been their only source, with pure elements left over, the same cells would give 0.27 J/m², or less if those elements reacted in turn"]}, "run_times": ["structure search with the learned potential PET-MAD, 2 runs (73 to 179 atoms): 447 to 913 s each on 16 vCPUs (AMD EPYC).", "r²SCAN relaxation in our DFT code (73 atoms): 88 s on 16 vCPUs (AMD EPYC).", "r²SCAN single point in our DFT code (73 atoms): 243 s on 16 vCPUs (Intel Xeon).", "r²SCAN relaxation in our DFT code (179 atoms): 294 s on 60 vCPUs (Intel Xeon).", "r²SCAN single point in our DFT code (179 atoms): 372 s on 60 vCPUs (Intel Xeon)."]}